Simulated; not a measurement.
{"molecule": "IrH", "what": "The cross section and rate for the ionisation of iridium monohydride by electrons, with its polarisability, in the gas", "formula": "HIr", "about": "Each species is calculated as one molecule in vacuum, in its lowest form found. Molecules are chosen to fill series, and some have never been made.", "series": ["The ions of MH, in the gas", "The ions of IrX, in the gas", "The ions of IrOₙH, in the gas", "The ions of IrHₙ, in the gas", "The ions of IrHFₙ, in the gas", "The ions of IrHClₙ, in the gas", "The ions of IrH(CO)ₙ, in the gas", "The ions of IrH(PF3)ₙ, in the gas"], "method": {"structure": "The lowest form found of the neutral, a triplet, from starts that the learned potential OrbMol-v2 proposed. It was relaxed in ωB97X-D3(BJ), in PySCF.", "cross_section": "The binary-encounter-Bethe (BEB) model of Kim and Rudd (Phys. Rev. A 50, 3954), a formula with no fitted constant, on the binding and kinetic energies of Hartree–Fock orbitals from PySCF 2.15.1. Those are in def2-TZVP. The level with the largest share (74%) of the orbital that ωB97X-D3(BJ)'s ion lacks is moved to ωB97M-V's vertical ionisation energy, as is any that lies above that, and the others keep Hartree–Fock's energies, which are often too deep. The rates depend strongly on those levels, so they're rougher than the peak. It's the total over all the ions that a collision gives, but leaves out excitation followed by autoionisation. Orbitals of like energies are listed together. Atoms beyond Ne have that basis uncontracted, and SBKJC core potentials, after Huo and Kim (Chem. Phys. Lett. 319, 576). Ionisation from those cores is left out.", "on_G₀W₀'s_levels": "The same sum, on ωB97X-D3(BJ)'s orbitals in that basis, with their binding energies from PySCF's G₀W₀ (density-fitted, by analytic continuation), and with no level moved. Each estimates a band of the photoelectron spectrum, without spin–orbit coupling, though beyond about 20 eV a real band often breaks up into satellites. Levels that DFT puts deeper than 40 eV only keep DFT's energies, and are marked so. A level's make-up is Löwdin's, in the free atoms' orbitals. Each spin has levels of its own, which only roughly stand for the ion's multiplets.", "dipole_and_polarisability": "ωB97M-V without its VV10 term, in PySCF, with all electrons in x2c-TZVPPall and diffuse functions. The polarisability is the electronic part alone, from the dipole in small static fields."}, "checks_against_measurements": ["On 1 measured peak cross section of a transition metal's compound, BEB on Hartree–Fock's levels is off by 0.30 Å² (2.0%), but that is too few to judge. BEB on G₀W₀'s levels is off by 9.7%.", "The rates, and the cross sections away from the peak, aren't checked.", "On 23 measured first photoelectron bands of transition metals' compounds (mostly closed shells), G₀W₀ is off by a mean of 0.25 eV (2.6%) and at most 0.7 eV, which passes the limit of 5% that was set beforehand. Their deeper levels aren't checked.", "On 16 measured polarisabilities (of hydrides, halides, three metallocenes and OsO4), ωB97M-V is off by a mean of 0.31 Å³ (3.6%), which passes the limit of 6% that was set beforehand, as do its trends. It had no case like this one, so this counts as unchecked."], "vertical_ionisation_energy_eV": {"ωB97M-V": 8.81, "PBE0-D3(BJ)": 8.82, "r²SCAN-D4": 8.83, "B2GP-PLYP-D3(BJ)": 8.82, "CCSD(T)": 8.74}, "Hartree–Fock_orbitals_[binding_eV,kinetic_eV,electrons]": [[8.9, 23.1, 1], [9.4, 57.7, 1, "moved to the ionisation energy"], [9.6, 56.4, 2], [10.7, 57.1, 3], [11.6, 58.1, 1], [12.5, 22.7, 1], [12.9, 38.5, 1], [63.4, 60.4, 3], [66.4, 59.6, 3], [112.2, 45.5, 2]], "BEB_cross_section_Å²": {"10 eV": 0.218, "12 eV": 0.919, "15 eV": 2.26, "20 eV": 4.08, "30 eV": 6.11, "50 eV": 7.41, "70 eV": 7.53, "100 eV": 7.2, "200 eV": 5.68, "500 eV": 3.34, "1000 eV": 2.03}, "its_peak": {"eV": 64, "Å²": 7.54}, "BEB_rate_coefficient_for_Maxwellian_electrons_m³_per_s": {"kT = 2 eV": {"value": 4.4e-16, "with_the_methods'_highest_and_lowest_ionisation_energies": [4.4e-16, 4.4e-16]}, "kT = 3 eV": {"value": 2.9e-15, "with_the_methods'_highest_and_lowest_ionisation_energies": [2.9e-15, 3e-15]}, "kT = 5 eV": {"value": 1.6e-14, "with_the_methods'_highest_and_lowest_ionisation_energies": [1.6e-14, 1.6e-14]}, "kT = 10 eV": {"value": 6.6e-14, "with_the_methods'_highest_and_lowest_ionisation_energies": [6.6e-14, 6.6e-14]}}, "on_G₀W₀'s_levels": {"G₀W₀_levels_[binding_eV,kinetic_eV,electrons,make-up]": [[8.2, 56.2, 1, "100% Ir 5d"], [8.5, 55.2, 2, "100% Ir 5d"], [9.1, 28.1, 1, "62% Ir 6s, 33% Ir 5d"], [9.3, 56.0, 3, "100% Ir 5d"], [10.1, 57.3, 1, "100% Ir 5d"], [12.2, 26.3, 1, "54% H 1s, 28% Ir 5d"], [12.5, 33.2, 1, "45% H 1s, 45% Ir 5d"], [57.5, 60.7, 3, "100% Ir 5p", "DFT's"], [58.8, 60.3, 3, "100% Ir 5p", "DFT's"], [101.3, 46.7, 2, "99% Ir 5s", "DFT's"]], "BEB_cross_section_Å²": {"10 eV": 0.516, "12 eV": 1.53, "15 eV": 3.09, "20 eV": 5.07, "30 eV": 7.23, "50 eV": 8.55, "70 eV": 8.64, "100 eV": 8.21, "200 eV": 6.41, "500 eV": 3.75, "1000 eV": 2.27}, "its_peak": {"eV": 63, "Å²": 8.66}, "BEB_rate_coefficient_for_Maxwellian_electrons_m³_per_s": {"kT = 2 eV": 7.1e-16, "kT = 3 eV": 4.3e-15, "kT = 5 eV": 2.1e-14, "kT = 10 eV": 8.1e-14}, "agreement": "Its first level, at 8.24 eV, is 6% below ωB97M-V's vertical ionisation energy without its spin–orbit shift. Its peak is 15% above that on Hartree–Fock's levels, and its rate at kT = 3 eV is 45% above theirs."}, "in_ωB97M-V": {"dipole_moment_D": 1.66, "mean_polarisability_Å³": 6.02}, "atoms_in_ωB97X-D3(BJ)_Å": "Ir 0.000 0.000 0.000; H -0.993 -1.180 -0.193", "run_times": ["ωB97X-D3(BJ) relaxations of a neutral species, with its vibrations, and its single points in four functionals and with spin–orbit coupling, and its ions at that structure, its Hartree–Fock orbitals and its dipole in small fields, in PySCF (2 atoms): 247 s on 4 vCPUs (AMD EPYC).", "ωB97X-D3(BJ) single points of a neutral and its cation, with the neutral's Hartree–Fock orbitals and G0W0 levels, in PySCF (2 atoms): 8 s on 4 vCPUs (AMD EPYC)."]}